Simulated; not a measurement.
{"formula": "ZnO", "space_group": "F-43m", "property": "point defect", "of": {"defect": "N on O's site"}, "method": {"name": "r²SCAN supercell at one k-point, searched from several starting structures in PBEsol, corrected for its size, and set against HSE06's band edges", "program": "VASP 6.6.1, with our DFT code for the band edges and the permittivity, and pydefect 0.10.1 for the correction", "known_error": "Twenty-four acceptors' levels were 0.26 eV from measured ones on average, and mostly too deep; formation energies were 0.5 eV off for Schottky and Frenkel pairs, nearly all in halides, and a like calculation of neutral oxygen vacancies was 0.8 eV off."}, "notes": ["Charges from +1 to −1 were calculated, in a supercell of 54 atoms whose images lie 9.7 Å apart. There, at one mean-value k-point, away from Γ, VASP relaxed seven defect structures with PBEsol, and then, with r²SCAN, the best at each charge that the defect held. A relaxation stops, often at its first step in the second functional, once it is predicted to gain under 4 meV more in the first or 8 meV in the second, and that gain is counted. One that runs out of steps may have up to 50 meV left. The size correction (after Kumagai and Oba) uses a static permittivity of 9.3.", "N₂ and O₂ are taken as no richer than at 1000 K and 1 bar, and all else is at 0 K.", "The remaining notes are on the crystal's structure and ground state.", "A real form can lie above another if it is made at high pressure or temperature. DFT can also misrank two forms, as r²SCAN puts rutile above anatase, and hcp Co above bcc.", "The gap of an oxide of Zn, Cd, In or tetravalent Sn in r²SCAN is often half the real one."], "caution": "Some of these results are doubtful; see the notes after them.", "values": {"host_band_gap_eV": 2.4, "stable_charges": [0, -1], "further_charges_may_be_stable": true, "transition_levels": [{"charges": "0/-1", "above_valence_band_eV": 1.69, "below_conduction_band_eV": 0.71}], "formation_energy_with_fermi_level_at_valence_band_top_eV": {"0": 2.32, "-1": 4.01}, "formation_energy_with_fermi_level_in_mid_gap_eV": 2.32, "growth_for_these_energies": {"favours_the_defect": "most", "chemical_potentials_from_elements_at_0_K_eV": {"N": -1.03, "O": -3.25}, "in_equilibrium_with": ["N₂ gas at 1000 K and 1 bar", "elemental Zn"]}, "unpaired_electrons": {"0": 1, "-1": 0}, "capture_of_a_carrier": {"charge_before": -1, "captures": "hole", "zero_phonon_line_eV": 1.69, "relaxation_energy_eV": 0.38, "mean_phonon_energy_meV": 44, "huang_rhys_factor": 8.7, "classical_barrier_to_nonradiative_capture_eV": 1.1, "emission_peak_if_radiative_eV": 1.3, "emission_width_at_300_K_eV": 0.37}}, "measured": ["Measured on ZnO (P63mc): defect level above the valence band 1.46 eV (for N, deep acceptor, (0/-1) transition, N on O site, photoluminescence).", "Measured on ZnO (P63mc): defect level above the valence band 1.45 eV (single crystal, for N, deep acceptor, N on O site, charge transition level, excitation photoluminescence).", "Measured on ZnO (P63mc): defect level above the valence band 180 meV (for N, acceptor, photoluminescence).", "Measured on ZnO (P63mc): defect level above the valence band 0.18 eV (for N, acceptor, photoluminescence)."], "structure": {"cell": {"a": 4.553}, "sites": [["Zn", "4a", 0, 0, 0], ["O", "4c", 0.25, 0.25, 0.25]], "relaxed_in": "r²SCAN", "starting_structure": "a calculated one from the Materials Project"}, "ground_state": {"method": "r²SCAN", "program": "our DFT code", "energy_above_hull_meV_per_atom": 9, "magnetic_order": "none"}, "notes_on_the_results": {"notes": ["Aligned by the mean electrostatic potential, HSE06's valence-band top lies 0.91 eV below r²SCAN's, and its conduction-band bottom 0.37 eV above r²SCAN's, whose gap is 1.13 eV with the supercell's settings. Unless it is said below, a deep level stays put while those edges move, so its depth changes by that edge's shift.", "It isn't clear whether one of its orbitals shifts with a band edge from r²SCAN to HSE06, which leaves its donor level (between 1.61 and 2.40 eV below the conduction-band bottom) unsettled.", "At a charge of −1, it has 4 Zn at 1.90 Å, where O had 4 Zn at 1.97 Å. At a charge of 0, with one unpaired electron and 43% of the atoms' spin on one N, it has 4 Zn at 1.93 to 1.97 Å, where O had 4 Zn at 1.97 Å.", "At a charge of −1 the defect can capture a hole from the valence-band top, which frees 1.69 eV. The atoms then move, by 1.3 amu^½ Å in mass-weighted distance, and give 0.38 eV to phonons, so the emission peaks at 1.30 eV. Of that relaxation, 0.22 eV is the correction for the cell's size, mostly for the ions' polarisation beyond it. The motion and its forces are only those within the cell. By the forces that set off that motion, the phonons' mean energy is 44 meV, and so the Huang–Rhys factor is 8.7. That makes the band 0.31 eV wide at half its height in the cold, and 0.37 eV at 300 K. The two states' parabolas cross 1.1 eV up, which is the classical barrier to capture without light. Any error in HSE06's gap passes into these energies. Stiff modes rule the phonons' mean energy, so the Huang–Rhys factor is a lower bound. In our tests in GaN, this method's emission peaks were 0.15 to 0.9 eV too low.", "These numbers aren't settled, and are only for information. With the Fermi level at the valence-band top, the formation energy came out at 2.44 eV at a charge of +1.", "Only the nearest neighbours are listed, so longer bonds may be left out. HSE06 often makes so wide a gap too narrow, by a few tenths of an eV or, in the widest, by over 2 eV, so levels may lie further from one edge or both than is given, and one just inside the true gap may be missed. The edges' error also passes into the formation energies of charged states, and of those with a shallow or localised carrier.", "The remaining notes are on the crystal's structure and ground state.", "The crystal lies 9 meV per atom above another structure of this formula, a measured one (COD 2300450) in space group P6_3mc."]}, "run_times": {"this_property": ["Our DFT code, r²SCAN single point (2 atoms, 7×7×7 k-mesh): 4 s on 4 vCPUs (AMD EPYC).", "Our DFT code, HSE06 single point (2 atoms, 9×9×9 k-mesh): 6 s on 16 vCPUs (AMD EPYC).", "Our DFT code, r²SCAN single point with band energies (2 atoms, 9×9×9 k-mesh, bands at 4 k-points): 6 s on 4 vCPUs (Intel Xeon).", "Our DFT code, r²SCAN DFPT Γ-point phonons, permittivity and Born charges with their ground state (2 atoms, 10×10×10 k-mesh, further k-points of its own for the field's response): 13 s on 4 vCPUs (AMD EPYC).", "pydefect, finite-size charge corrections, 13 runs: 1 to 3 s each on 4 vCPUs (AMD EPYC), summing to 25 s.", "Its runs, timed or not, include those on the perfect crystal, and any on an element, but not those behind its hull of competing phases."]}}